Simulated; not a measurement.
{"formula": "Sr5V3O12(O2)", "space_group": "P6_3/m", "property": "phonon spectrum", "method": {"name": "harmonic phonons by finite displacements in r²SCAN", "program": "The DFT code for the forces and phonopy 4.13 for the interpolation, with our own scripts for the force constants and sums", "known_error": "Our tests against measurement had no spectrum whose electrons changed their state."}, "notes": ["Those differ slightly, which adds to the error of any difference between the runs, and can by itself fail a check.", "The remaining notes are on the crystal's structure and ground state.", "r²SCAN can give a metal moments that are too large, or that the real one lacks, and can choose the wrong order."], "caution": "Some of these results are doubtful; see the notes after them.", "values": {"has_imaginary_modes": null, "highest_frequency_cm-1": null, "mean_frequency_cm-1": null, "zero_point_energy_meV_per_atom": null, "vibrational_entropy_J_per_K_mol_atoms": null, "isochoric_heat_capacity_J_per_K_mol_atoms": null}, "structure": {"cell": {"a": 10.075, "c": 7.379}, "sites": [["Sr", "4f", "1/3", "2/3", 0.0013], ["Sr", "6h", 0.0067, 0.2504, 0.25], ["V", "6h", 0.4015, 0.3695, 0.25], ["O", "4e", 0, 0, 0.0897], ["O", "6h", 0.1637, 0.68, 0.25], ["O", "6h", 0.5286, 0.127, 0.25], ["O", "12i", 0.0937, 0.3457, 0.5663]], "relaxed_in": "r²SCAN", "starting_structure": "a guess, made by putting other elements into another crystal's structure, and relaxing or resizing it with learned potentials"}, "ground_state": {"method": "r²SCAN", "program": "dft", "energy_above_hull_meV_per_atom": 0, "magnetic_order": "ferromagnetic", "kind_of_order_is_decided_in_this_method": false}, "notes_on_the_results": {"notes": ["The spectrum isn't settled, since shifts of the atoms by about 0.003 Å changed the energy or the moments by more than harmonic forces allow.", "So the following numbers, which the forces give all the same, don't count as values. They may be far off, and show neither that the crystal is stable nor that it would distort. They were found by frozen waves at 4 distinct wavevectors, interpolated by phonopy from a superlattice that is at least 14 Å across. The lowest mode is 948i cm⁻¹ at M.", "At Γ the optical modes are at 920i (×2), 68 (×2), 69 (×2), 78 (×2), 81, 81 (×2), 90, 94 (×2), 97, 99 (×2), 102 (×2), 102, 110, 114, 122, 123, 124, 128 (×2), 133 (×2), 140, 147 (×2), 150 (×2), 152, 153, 158 (×2), 162, 169 (×2), 173 (×2), 174 (×2), 178 (×2), 184, 186 (×2), 192, 193, 194 (×2), 195, 200, 201 (×2), 202, 203 (×2), 209, 226 (×2), 238, 241 (×2), 241 (×2), 247, 271, 276 (×2), 340, 344, 345 (×2), 346 (×2), 351 (×2), 358 (×2), 362, 363, 365 (×2), 389 (×2), 389 (×2), 394 (×2), 397, 399, 403, 404, 404 (×2), 427, 431, 433 (×2), 803 (×2), 811 (×2), 820, 820 (×2), 823, 825, 833 (×2), 844 (×2), 852, 855, 858 (×2), 873, 875 (×2), 876, 883 (×2), 907, 1061 and 1235 cm⁻¹. No mode elsewhere is higher.", "On the zone's boundary, where a wave doubles the cell, the lowest mode at each point is 948i cm⁻¹ at M, 58 cm⁻¹ at A and 58 cm⁻¹ at L.", "With every imaginary mode, which is 3.4% of all, taken as a real one of the same size, the sums over the zone give a mean frequency of 356 cm⁻¹, a zero-point energy of 66.2 meV per atom, and at 298 K an entropy of 23.3 and a heat capacity of 19.1 J/(K·mol of atoms). The lowest gap in the spectrum runs from 502 to 800 cm⁻¹.", "The remaining notes are on the crystal's structure and ground state.", "The magnetic order is undecided, since the runs disagree on how the lowest states rank.", "The crystal's O₂ or O₃ groups have unpaired electrons, which r²SCAN spreads into a band. The superoxides of K, Rb and Cs are really insulators (Kováčik et al., 2012, arXiv:1206.1423), and this crystal may well be one too."]}, "run_times": {"this_property": ["r²SCAN single point, 91 runs (spin-polarised): from 45 s (44 atoms, 96 k-points) to 1.9 h (88 atoms, 48 k-points) on 16 vCPUs (AMD EPYC), summing to 56 h.", "r²SCAN single point, 19 runs (88 atoms, 48 k-points, spin-polarised): 28 to 53 min each on 16 vCPUs, summing to 13 h.", "phonopy, phonon spectrum and thermal properties from given force constants (44 atoms): 5 s on 4 vCPUs (AMD EPYC).", "Together these used 1102 vCPU-hours."]}}